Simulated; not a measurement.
{"formula": "YAgIn", "space_group": "Pnma", "property": "plasma frequency and Fermi velocity", "method": {"name": "r²SCAN", "program": "The DFT code and BoltzTraP2 26.3.1", "known_error": "In our tests on 28 metals, its plasma frequencies missed the measured ones by 13% in the median and were mostly too high, most of all in the magnets Fe and FeSn, at 1.7 and 2.6 times the measured."}, "notes": ["BoltzTraP2 interpolated the bands from 882 irreducible k-points. The sums over the Fermi surface are at 300 K, without spin–orbit coupling. The plasma frequency is Drude's, unscreened. All electrons are taken to have one mean free path λ, which isn't calculated. Correlations that make electrons heavier are left out."], "structure": {"cell": {"a": 7.284, "b": 4.75, "c": 8.17}, "sites": [["Y", "4c", 0.0053, 0.25, 0.2194], ["Ag", "4c", 0.2899, 0.25, 0.9164], ["In", "4c", 0.2073, 0.25, 0.5858]], "relaxed_in": "r²SCAN", "starting_structure": "a calculated one from the Alexandria database"}, "values": {"plasma_frequency_eV": 3.7, "rms_fermi_velocity_1e5_m_per_s": 5.22, "resistivity_times_mean_free_path_1e-16_ohm_m2": 19.5, "lowest_plasma_frequency_eV": 3.18, "highest_plasma_frequency_eV": 4.0, "resistivity_times_mean_free_path_along_best_axis_1e-16_ohm_m2": 16.6, "resistivity_times_mean_free_path_along_worst_axis_1e-16_ohm_m2": 28.5}, "ground_state": {"method": "r²SCAN", "program": "dft", "energy_above_hull_meV_per_atom": 14, "magnetic_order": "none"}, "notes_on_the_results": {"notes": ["The plasma frequency is 4.00 eV along b, 3.87 along a and 3.18 along c, with a root mean square of 3.70. On their own k-mesh, these sums have 0.45 states per eV and atom at the Fermi level.", "The resistivity times λ is 16.6 × 10⁻¹⁶ Ω m² along b, 17.0 along a and 28.5 along c, with a harmonic mean of 19.5.", "The remaining notes are on the crystal's structure and ground state.", "The crystal lies 14 meV per atom above another structure of this formula, one built by analogy with a form of YAuIn, in space group P-62m."]}, "run_times": {"this_property": ["r²SCAN single point with band energies, 7 runs (12 atoms, 168 k-points): from 13 s (bands at 60 k-points) to 58 s (bands at 882 k-points) on 16 vCPUs (Intel Xeon), summing to 3.8 min.", "BoltzTraP2, band interpolation and Boltzmann transport, 4 runs (12 atoms, 9 bands): from 4 s (60 irreducible k-points) to 11 s (882 irreducible k-points) on 4 vCPUs, summing to 24 s.", "Together these used 62 vCPU-minutes."]}}